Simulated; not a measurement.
{"formula": "CoFeTi4S8", "space_group": "P-1", "property": "magnetic ground state among collinear orders", "method": {"name": "r²SCAN", "program": "dft", "known_error": "On metals of V to Ni other than oxides and halides in our tests, it told rightly whether a magnet has a net moment or is an antiferromagnet in 82 of 96, made strong magnets' net moments 14% too large on average, and gave moments to 13 of 22 that have no magnetic order. Its competing phases and elements may have used any of our builds. Put on one zero, their energies agreed within 0.13 meV per atom in nine of ten, but about one magnetic run in fifty ended in another state."}, "notes": ["The moments are spins alone, and a site's is that within a sphere whose radius is about 0.4 of its atom's shortest bond.", "A label such as Ti1 counts that element's sites, in the structure's order.", "Moments that are too large can reverse the polarisation's sign, as they do in iron.", "In our tests r²SCAN made most magnetic metals' net moments too large, a few by over half. A weak moment can be several times too large, and even a large one may not be real.", "Without a U, r²SCAN can turn an insulating sulfide or selenide with moments into a metal, as r²SCAN did GaV₄S₈ in our tests, though most such metals had no gap in HSE06 either."], "caution": "Some of these results are doubtful; see the notes after them.", "structure": {"cell": {"a": 5.959, "b": 6.676, "c": 6.845, "alpha": 75.15, "beta": 90.02, "gamma": 63.37}, "sites": [["Co", "1a", 0, 0, 0], ["Fe", "1b", 0, 0, 0.5], ["Ti", "2i", 0.2693, 0.4902, 0.6276], ["Ti", "2i", 0.2674, 0.4907, 0.1269], ["S", "2i", 0.0375, 0.2553, 0.688], ["S", "2i", 0.0377, 0.2542, 0.1848], ["S", "2i", 0.4498, 0.7588, 0.5603], ["S", "2i", 0.4476, 0.759, 0.0602]], "relaxed_in": "r²SCAN", "starting_structure": "a calculated one from the Materials Project"}, "values": {"magnetic_order": "ferrimagnetic", "kind_of_order_is_decided_in_this_method": true, "net_moment_μB_per_formula_unit": 3.43, "magnetisation_T": 0.17, "site_moments_μB": {"Co": 1.89, "Fe": 3.02, "Ti1": -0.39, "Ti2": -0.35, "S1": 0.06, "S2": 0.05, "S3": 0.03, "S4": 0.03}, "spin_polarisation_at_fermi_level_percent": -58, "list_of_orders": [{"order": "parallel spins on Co and Fe with Ti1 and Ti2 opposed", "energy_meV_per_magnetic_atom": 0}, {"order": "spins opposed in none of the Co–Fe pairs at 3.42 Å, all of the Co–Co pairs at 5.96 Å and half of the Co–Fe pairs at 6.67 Å", "energy_meV_per_magnetic_atom": 13.8}, {"order": "spins opposed in half of the Co–Fe pairs at 3.42 Å, half of the Co–Co pairs at 5.96 Å and 1/4 of the Co–Fe pairs at 6.67 Å (0.3 μB on Ti)", "energy_meV_per_magnetic_atom": 20}, {"order": "Co opposed to Fe (spins opposed in all of the Co–Fe pairs at 3.42 Å, none of the Co–Co pairs at 5.96 Å and all of the Co–Fe pairs at 6.67 Å) (0.2 μB on only half of the Ti)", "energy_meV_per_magnetic_atom": 25}]}, "ground_state": {"method": "r²SCAN", "program": "dft", "energy_above_hull_meV_per_atom": 11}, "notes_on_the_results": {"notes": ["By their coarse meshes of k-points, the list's energies can be several meV off.", "The polarisation is averaged over about 0.1 eV, and is negative since it favours the minority spin.", "This is the lowest state found from 17 collinear starts. The list's distances and energies, per Co or Fe atom, are from rougher runs with fewer k-points, on the structure relaxed from parallel spins. With the two compared states relaxed and with the full k-points, the best other state whose large spins aren't parallel lies 11.6 meV per Co or Fe atom higher. The list leaves out further states, from +20 up."]}}